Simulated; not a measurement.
{"material": "Pm-3n Nb₃Au(110) on Cmcm SrSn(010)", "family": "joints between two conductors", "design": {"substrate": "SrSn", "film": "Nb3Au", "fit": 1}, "method": "One abrupt interface between two stoichiometric slabs in vacuum, at 0 K, with the film strained to the substrate. Indices are on the axes of each space group's standard setting. Each crystal was relaxed beforehand in r²SCAN+rVV10 in VASP. The learned potential PET-MAD ranked its faces and endings, and with D3 chose the arrangement, and but for magnetic metals and some other magnets set the film's thinning and inner displacements and each slab's far face, which DFT holds as they are. r²SCAN+rVV10 in our DFT code (PAW, 480 eV, dipole correction) relaxed up to 6 Å on each side of the interface, and the same atoms of each slab alone, for up to three pairs of endings. The values are those of the pair with the highest work of separation less the cost of its two cuts, which is the potential's less what the bare slabs gain in DFT.", "check_against_measurements": {"summary": "The works were compared with published values for 30 pairs. The 6 pairs of solid elements, whose values rest on estimated surface energies, were 0.27 J/m² off (root mean square), but the 24 of a metal on a carbide, nitride or boride, mostly measured as liquid drops and then raised by 28% (the median by which the solid metals' calculated surface energies exceed their liquids' measured surface tensions), were 1.3 J/m² too high on average, and their differences hardly beat predicting none (1.15 against 1.26 J/m²). The work functions of 41 faces, nearly all of elements, were 0.31 eV off, and 0.11 eV too low on average. Works between other compounds, and the distance, are unchecked. About a fifth of the library was added after this comparison: most of its magnets, ordered alloys and semimetals, every crystal of over 24 atoms, and those with Pr, Nd or a noble gas.", "properties": {"work of separation": {"bar": "missed, with an error in a change of 1.18 J/m², against a bar of 0.45 and 1.44 for predicting no change", "least_change_taken_as_resolved": "1.45 J/m²"}, "contact potential": {"bar": "missed, with an error in a change of 0.41 eV, against a bar of 0.30 and 0.82 for predicting no change", "least_change_taken_as_resolved": "0.45 eV"}}}, "warnings": ["Nothing tests how far the two crystals would react in time, or whether this interface could be grown. Other faces, endings or oxygen contents can give very different values."], "caution": "Some of these results are doubtful; see the notes after them.", "substrate": {"formula": "SrSn", "space_group": "Cmcm", "lattice_lengths_A": [5.071, 12.067, 4.5], "face": "(010)", "cells_in_the_ending": 1, "outer_planes_before_relaxing": "Sr, Sn at 0.7 Å, Sn at 2.6 Å", "on_the_relaxed_bare_face": "each element's outermost atom lies at a depth of 0.0 Å for Sr and 0.5 Å for Sn", "bare_work_function_eV": 2.13}, "film": {"formula": "Nb3Au", "space_group": "Pm-3n", "lattice_lengths_A": [5.203, 5.203, 5.203], "face": "(110)", "cells_in_the_ending": 1, "outer_planes_before_relaxing": "Nb₂, Nb₂ at 0.9 Å, Au₂ at 1.8 Å, Nb₂ at 2.8 Å", "on_the_relaxed_bare_face": "each element's outermost atom lies at a depth of 0.0 Å for Nb and 1.4 Å for Au", "note": "The lattice lengths are the unstrained crystal's, and the bare levels the strained film's.", "bare_work_function_eV": 4.2}, "fit": "3 cells of Nb₃Au(110) on 5 of SrSn(010), with [001] along [100], in 114.1 Å² and 136 atoms; the film is strained by +1.9% and −2.5% in the plane and −0.1% along its normal", "values": {"work_of_separation_J_per_m2": 1.85, "shortest_distance_across_A": 2.85, "contact_potential_eV": 2.07}, "standard_errors": {}, "definitions": {"work_of_separation_J_per_m2": "The energy to part the interface into two relaxed slabs, with the film still strained.", "shortest_distance_across_A": "The shortest distance between an atom of the substrate and one of the film.", "contact_potential_eV": "The film's work function less the substrate's, on the bare faces that join."}, "search": ["the learned potential PET-MAD, with D3's dispersion, relaxed 30 placings of 3 pairs of endings, and has a work of separation of 1.77 J/m² for this one", "SrSn ends, before relaxing and in one cell of its face, in Sr, Sn at 0.7 Å, Sn at 2.6 Å", "Nb₃Au ends, before relaxing and in one cell of its face, in Nb₂, Nb₂ at 0.9 Å, Au₂ at 1.8 Å, Nb₂ at 2.8 Å"], "other_endings": ["in the same DFT with Nb₃Au ending in Au, Nb₂ at 0.9 Å, Nb₂ at 1.8 Å, Nb₂ at 2.8 Å (the cut goes through a plane of Au₂, and leaves it partly filled, with Au), which ranks 0.13 J/m² behind: contact potential +2.31 eV and work of separation 1.71 J/m², with a bare work function of 4.44 eV for Nb₃Au and Au–Sn nearest across (its joined cell's furthest atom, of Sn, moved 1.44 Å; less sure, for a rearranged joined cell and the start of a reaction or of mixing)", "in the same DFT with Nb₃Au ending in Nb₂, Au₂ at 0.9 Å, Nb₂ at 1.8 Å, Nb₂ at 2.8 Å, which ranks 0.33 J/m² behind: contact potential +1.75 eV and work of separation 1.53 J/m², with a bare work function of 3.88 eV for Nb₃Au and Nb–Sn nearest across (its joined cell's furthest atom, of Sr, moved 0.58 Å)"], "bonding": "shortest distance across 2.85 Å (Au–Sn, the film's atom first); contacts within 1.17 times their covalent radii and 0.7 Å of both atoms' shortest: Au–Sn 0.9 per nm² at 2.85 Å, Nb–Sn 11.4 per nm² at 2.85–3.29 Å, Nb–Sr 11.4 per nm² at 3.14–3.88 Å, Au–Sr 1.8 per nm² at 3.55–3.56 Å", "structure": {"cell_A": [[0.0, 5.071, 0.0], [-22.498, 0.0, 0.0], [0.0, 0.0, 38.4]], "symbols": "Sr Sn Sn Sr Sr Sn Sn Sr Sr Sn Sn Sr Sr Sn Sn Sr Sr Sn Sn Sr Sr Sn Sn Sr Sr Sn Sn Sr Sr Sn Sn Sr Sr Sn Sn Sr Sr Sn Sn Sr Nb Nb Au Au Nb Nb Nb Nb Nb Nb Au Au Nb Nb Nb Nb Nb Nb Au Au Nb Nb Nb Nb Nb Nb Au Au Nb Nb Nb Nb Nb Nb Au Au Nb Nb Nb Nb Nb Nb Au Au Nb Nb Nb Nb Nb Nb Au Au Nb Nb Nb Nb Nb Nb Au Au Nb Nb Nb Nb Nb Nb Au Au Nb Nb Nb Nb Nb Nb Au Au Nb Nb Nb Nb Nb Nb Au Au Nb Nb Nb Nb Nb Nb Au Au Nb Nb Nb Nb", "substrate_atoms": 40, "positions_from_the_learned_potential_A": [[-16.87, 2.54, 6.91], [-14.62, 0.0, 7.42], [-16.87, 0.0, 9.38], [-14.62, 2.54, 10.09], [-16.92, 5.07, 12.83], [-14.74, 2.53, 13.79], [-17.29, 2.53, 15.86], [-14.86, 5.07, 16.17], [-12.37, 2.54, 6.91], [-10.12, 0.0, 7.42], [-12.37, 0.0, 9.38], [-10.12, 2.54, 10.09], [-12.42, 5.07, 12.96], [-10.09, 2.53, 13.52], [-12.29, 2.54, 15.54], [-9.79, 0.0, 15.96], [-7.87, 2.54, 6.91], [-5.62, 0.0, 7.42], [-7.87, 0.0, 9.38], [-5.63, 2.54, 10.09], [-7.88, 0.0, 12.74], [-5.63, 2.54, 13.49], [-7.83, 2.54, 15.57], [-5.7, 0.0, 15.75], [-3.37, 2.54, 6.91], [-1.13, 0.0, 7.42], [-3.37, 0.0, 9.38], [-1.13, 2.54, 10.09], [-3.25, 0.0, 12.87], [-0.95, 2.53, 13.74], [-3.37, 2.54, 15.55], [-1.18, 5.07, 16.21], [-21.37, 2.54, 6.91], [-19.12, 0.0, 7.42], [-21.37, 0.0, 9.38], [-19.12, 2.54, 10.09], [-21.48, 5.07, 12.58], [-19.11, 2.53, 13.37], [-21.34, 2.53, 17.19], [-19.77, 5.06, 15.45], [-0.96, 5.06, 31.49], [-21.86, 2.53, 31.49], [-2.11, 2.52, 30.81], [-20.71, 5.06, 30.81], [-17.91, 5.06, 29.9], [-19.9, 2.53, 29.9], [-0.16, 3.8, 28.97], [-0.16, 1.26, 28.97], [-19.77, 5.06, 28.1], [-18.03, 2.53, 28.1], [-20.78, 2.52, 27.15], [-2.03, 5.06, 27.14], [-21.73, 5.06, 26.26], [-1.08, 2.52, 26.26], [-18.9, 3.81, 25.33], [-18.91, 1.27, 25.33], [-1.07, 5.06, 24.4], [-21.74, 2.53, 24.41], [-2.04, 2.52, 23.5], [-20.78, 5.06, 23.49], [-17.99, 5.06, 22.57], [-19.76, 2.53, 22.61], [-0.16, 3.8, 21.67], [-0.16, 1.27, 21.67], [-19.85, 5.06, 20.78], [-17.87, 2.52, 20.72], [-20.73, 2.52, 19.97], [-1.89, 5.06, 19.73], [-21.58, 5.06, 18.82], [-0.99, 2.53, 19.04], [-18.78, 3.78, 18.21], [-18.78, 1.28, 18.21], [-15.95, 5.06, 31.49], [-14.36, 2.53, 31.49], [-17.11, 2.52, 30.81], [-13.21, 5.06, 30.81], [-10.41, 5.06, 29.9], [-12.4, 2.53, 29.9], [-15.16, 3.8, 28.97], [-15.16, 1.26, 28.97], [-12.27, 5.06, 28.1], [-10.53, 2.53, 28.1], [-13.28, 2.52, 27.15], [-17.03, 5.06, 27.14], [-14.23, 5.06, 26.26], [-16.08, 2.52, 26.26], [-11.41, 3.81, 25.33], [-11.42, 1.27, 25.33], [-16.07, 5.06, 24.4], [-14.24, 2.53, 24.41], [-17.03, 2.52, 23.5], [-13.28, 5.06, 23.49], [-10.4, 5.06, 22.47], [-12.25, 2.53, 22.6], [-15.18, 3.8, 21.76], [-15.18, 1.27, 21.75], [-12.32, 5.06, 20.83], [-10.41, 2.52, 20.64], [-13.39, 2.53, 19.97], [-16.96, 5.06, 19.84], [-14.3, 5.07, 19.24], [-16.02, 2.52, 18.79], [-11.72, 3.8, 18.18], [-11.75, 1.26, 18.17], [-8.45, 5.06, 31.49], [-6.86, 2.53, 31.49], [-9.61, 2.52, 30.81], [-5.71, 5.06, 30.81], [-2.91, 5.06, 29.9], [-4.9, 2.53, 29.9], [-7.66, 3.8, 28.97], [-7.66, 1.26, 28.97], [-4.77, 5.06, 28.1], [-3.04, 2.53, 28.1], [-5.78, 2.52, 27.15], [-9.53, 5.06, 27.14], [-6.73, 5.06, 26.26], [-8.58, 2.52, 26.26], [-3.91, 3.81, 25.33], [-3.92, 1.27, 25.33], [-8.57, 5.06, 24.4], [-6.74, 2.53, 24.41], [-9.54, 2.52, 23.5], [-5.78, 5.06, 23.49], [-2.96, 5.06, 22.52], [-4.87, 2.53, 22.54], [-7.73, 3.8, 21.56], [-7.72, 1.26, 21.57], [-4.87, 5.06, 20.74], [-3.01, 2.52, 20.75], [-5.89, 2.53, 19.72], [-9.57, 5.07, 19.53], [-6.79, 5.07, 18.98], [-8.59, 2.53, 18.65], [-3.88, 3.8, 18.22], [-3.87, 1.26, 18.23]], "relaxed_positions_A": [[-16.87, 2.54, 6.91], [-14.62, 0.0, 7.42], [-16.87, 0.0, 9.38], [-14.62, 2.54, 10.09], [-16.87, 5.07, 12.83], [-14.7, 2.53, 13.79], [-17.34, 2.53, 15.86], [-14.86, 5.07, 16.19], [-12.37, 2.54, 6.91], [-10.12, 0.0, 7.42], [-12.37, 0.0, 9.38], [-10.12, 2.54, 10.09], [-12.42, 5.07, 12.98], [-10.12, 2.54, 13.5], [-12.25, 2.53, 15.59], [-9.78, 0.0, 16.01], [-7.87, 2.54, 6.91], [-5.62, 0.0, 7.42], [-7.87, 0.0, 9.38], [-5.63, 2.54, 10.09], [-7.87, 0.0, 12.77], [-5.59, 2.54, 13.49], [-7.86, 2.54, 15.48], [-5.74, -0.0, 15.8], [-3.37, 2.54, 6.91], [-1.13, 0.0, 7.42], [-3.37, 0.0, 9.38], [-1.13, 2.54, 10.09], [-3.24, 0.0, 12.91], [-0.95, 2.54, 13.8], [-3.41, 2.53, 15.65], [-1.19, 5.07, 16.25], [-21.37, 2.54, 6.91], [-19.12, 0.0, 7.42], [-21.37, 0.0, 9.38], [-19.12, 2.54, 10.09], [-21.48, 5.07, 12.62], [-19.05, 2.53, 13.31], [-21.33, 2.53, 17.19], [-19.72, 5.07, 15.44], [-0.95, 5.06, 31.57], [-21.86, 2.52, 31.57], [-2.11, 2.52, 30.89], [-20.71, 5.06, 30.89], [-17.91, 5.05, 29.98], [-19.89, 2.52, 29.98], [-0.16, 3.79, 29.05], [-0.16, 1.26, 29.05], [-19.77, 5.06, 28.19], [-18.03, 2.52, 28.19], [-20.78, 2.52, 27.24], [-2.03, 5.06, 27.22], [-21.73, 5.05, 26.34], [-1.08, 2.52, 26.34], [-18.9, 3.8, 25.41], [-18.91, 1.27, 25.41], [-1.07, 5.05, 24.48], [-21.73, 2.52, 24.49], [-2.04, 2.52, 23.58], [-20.78, 5.06, 23.57], [-17.97, 5.06, 22.64], [-19.78, 2.52, 22.67], [-0.14, 3.79, 21.71], [-0.14, 1.26, 21.71], [-19.87, 5.06, 20.85], [-17.9, 2.53, 20.82], [-20.71, 2.53, 19.97], [-1.83, 5.07, 19.74], [-21.49, 5.06, 18.8], [-0.98, 2.53, 19.06], [-18.75, 3.79, 18.23], [-18.75, 1.27, 18.23], [-15.95, 5.06, 31.57], [-14.36, 2.52, 31.57], [-17.1, 2.52, 30.89], [-13.21, 5.06, 30.89], [-10.41, 5.05, 29.98], [-12.4, 2.52, 29.98], [-15.16, 3.79, 29.05], [-15.16, 1.26, 29.05], [-12.27, 5.06, 28.19], [-10.53, 2.52, 28.19], [-13.28, 2.52, 27.24], [-17.03, 5.06, 27.22], [-14.23, 5.05, 26.34], [-16.08, 2.52, 26.34], [-11.4, 3.8, 25.41], [-11.41, 1.27, 25.41], [-16.07, 5.05, 24.48], [-14.24, 2.52, 24.49], [-17.03, 2.52, 23.58], [-13.28, 5.06, 23.57], [-10.4, 5.06, 22.55], [-12.27, 2.53, 22.67], [-15.19, 3.79, 21.8], [-15.18, 1.26, 21.8], [-12.31, 5.07, 20.9], [-10.39, 2.53, 20.71], [-13.35, 2.53, 20.03], [-16.98, 5.06, 19.9], [-14.31, 5.07, 19.28], [-16.09, 2.53, 18.83], [-11.75, 3.79, 18.22], [-11.76, 1.27, 18.22], [-8.45, 5.06, 31.57], [-6.86, 2.52, 31.57], [-9.6, 2.52, 30.89], [-5.71, 5.06, 30.89], [-2.91, 5.05, 29.98], [-4.9, 2.52, 29.98], [-7.66, 3.79, 29.05], [-7.66, 1.26, 29.05], [-4.77, 5.06, 28.19], [-3.03, 2.52, 28.19], [-5.78, 2.52, 27.24], [-9.53, 5.06, 27.22], [-6.73, 5.05, 26.34], [-8.58, 2.52, 26.34], [-3.91, 3.8, 25.41], [-3.91, 1.27, 25.41], [-8.57, 5.05, 24.48], [-6.74, 2.52, 24.49], [-9.53, 2.52, 23.58], [-5.78, 5.06, 23.57], [-2.93, 5.06, 22.59], [-4.9, 2.53, 22.55], [-7.75, 3.8, 21.63], [-7.71, 1.26, 21.65], [-4.83, 5.07, 20.8], [-2.96, 2.53, 20.79], [-5.89, 2.54, 19.75], [-9.61, 5.08, 19.56], [-6.83, 5.07, 19.08], [-8.6, 2.54, 18.69], [-3.88, 3.8, 18.32], [-3.89, 1.26, 18.32]], "largest_force_eV_per_A": 0.063}, "notes_on_the_results": {"warnings": ["The joined cell has rearranged, moving an atom of Sn in SrSn by 1.8 Å, and another search could end elsewhere.", "The crystals have begun to react or mix, and the values include that. These atoms have lost at least half of their shortest bonds to their own crystal, and are bonded to the other: 1 Sn of SrSn (from Sn to Au)."]}, "run_times": ["structure search with the learned potential PET-MAD and D3 (136 atoms): 233 s on 16 vCPUs (AMD EPYC).", "r²SCAN+rVV10 relaxation of a slab in our DFT code, 6 runs (96 to 136 atoms): 142 to 1,255 s each on 16 vCPUs (AMD EPYC, Intel Xeon).", "r²SCAN+rVV10 single point of a slab in our DFT code, 3 runs (136 atoms): 245 to 417 s each on 60 vCPUs (Intel Xeon).", "r²SCAN+rVV10 relaxation of a slab in our DFT code (40 atoms): 194 s on 16 vCPUs (AMD EPYC).", "r²SCAN+rVV10 single point of a slab in our DFT code (40 atoms): 126 s on 16 vCPUs (AMD EPYC).", "r²SCAN+rVV10 single point of a slab in our DFT code, 3 runs (96 atoms): 63 to 144 s each on 16 vCPUs (AMD EPYC)."]}